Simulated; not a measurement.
{"formula": "Sc5Si2Sb", "space_group": "I4/mcm", "property": "Mössbauer parameters", "of": {"nucleus": "121Sb"}, "method": {"name": "r²SCAN", "program": "dft", "known_error": "In our tests its isomer shifts missed 16 measured ones by 0.5 mm/s on average, and its quadrupole couplings missed 83 measured ones of various elements, three of them Sb's, by 10% in the median."}, "notes": ["The parameters are for atoms at rest. Velocities are for the γ ray of 37.13 keV. The coupling is eQVzz, for the ground level's tabulated quadrupole moment Q of −543 mb (Stone, IAEA, INDC(NDS)-0833, 2021).", "The hyperfine field rests on the calculated magnetic order, leaves out its orbital and dipolar parts, and isn't given as a value. At Sb in Pd₂MnSb it was 15% too large (Phys. Rev. C 13, OSTI 7362589).", "The isomer shift is against InSb, from the density at the nucleus by a straight line that is fitted to the measured shifts of 16 sites. In our tests that line put InSb itself at +0.47 mm/s, and not at zero. How well it ranks similar crystals hasn't been tested.", "Spin–orbit coupling is left out, which can move the gradients at and beside Sb. In our tests it moved some heavy elements' by next to nothing, and Bi's in Bi₂Se₃ by over half.", "The gradients are those of the magnetic state, whose order, uneven filling of the orbitals or slight distortion can give a site a gradient or an asymmetry that the structure's symmetry forbids.", "The remaining notes are on the crystal's structure and ground state.", "r²SCAN can give a metal moments that are too large, or that the real one lacks, and can choose the wrong order."], "structure": {"cell": {"a": 7.158, "c": 12.962}, "sites": [["Sc", "4c", 0, 0, 0], ["Sc", "16l", 0.1647, 0.6647, 0.1408], ["Si", "8h", 0.3685, 0.8685, 0], ["Sb", "4a", 0, 0, 0.25]], "relaxed_in": "r²SCAN", "starting_structure": "a calculated one from the Alexandria database"}, "values": {"sites": {"Sb": {"isomer_shift_mm_per_s": 1.98, "quadrupole_coupling_mm_per_s": -2.37, "Vzz_1e21_V_per_m2": 5.41, "asymmetry": 0, "Vzz_axis": "along c (towards a neighbouring Sc)", "contact_hyperfine_field_T": null}}}, "ground_state": {"method": "r²SCAN", "program": "dft", "energy_above_hull_meV_per_atom": 23, "magnetic_order": "ferromagnetic"}, "notes_on_the_results": {"notes": ["At Sb the calculation gives a contact hyperfine field of −11.5 T, counted as positive along the crystal's net spin moment.", "By Löwdin's projections, Sb's valence shell holds 1.54 s and 4.08 p electrons, of which the p orbital along the axis of Vzz holds 1.34 electrons, and the two across it 1.37 each on average. These counts move charge from anions to cations, so they compare only between sites with like neighbours, and to about 0.03 electron. In our tests an imbalance of under 0.2 electron followed the gradient poorly. In a few test crystals an s electron was worth about −19 mm/s of shift, and a p electron +1."]}, "run_times": {"this_property": ["r²SCAN single point with electric field gradients, 2 runs (16 atoms, spin-polarised): 27 s (245 k-points) and 47 s (600 k-points) on 16 vCPUs (AMD EPYC).", "r²SCAN single point (16 atoms, 256 k-points, spin-polarised): 40 s on 16 vCPUs (AMD EPYC).", "Together these used 30 vCPU-minutes."]}}